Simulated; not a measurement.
{"formula": "IrS2", "space_group": "Pnma", "property": "a calculation that gave no result", "of": "relaxed structure and ground state", "method": {"name": "r²SCAN", "program": "ABINIT 10.8.3", "in_general": "The crystal is relaxed with density functional theory in ABINIT, a plane-wave PAW code, using r²SCAN, a meta-GGA functional, with spin. DFT starts from a learned potential's guess (PET-MAD or PET-OMat) where that lies near the starting structure, and from the starting structure too where the guess goes far. A few collinear magnetic orders are tried wherever a moment survives, and the relaxation keeps the starting symmetry unless such an order lowers it. All this is at 0 K, for perfectly ordered crystals, without zero-point energy, spin–orbit coupling, a Hubbard U or long-range dispersion forces. ABINIT's PAW files are the JTH set, which was made with PBE. In our tests ABINIT's formation energies differed from those of another code, our DFT code, by 7 meV per atom in the median, but by 40 to 70 in some oxides, oxysalts, nitrides and fluorides."}, "notes": ["Its times may leave out other runs that it had begun."], "structure": {"relaxed_in": null, "starting_structure": "a measured one from the Crystallography Open Database", "before_relaxation": {"space_group": "Pnma", "cell": {"a": 19.791, "b": 3.567, "c": 5.624}, "sites": [["Ir", "4c", 0.0769, 0.25, 0.076], ["Ir", "4c", 0.3038, 0.25, 0.0599], ["S", "4c", 0.1247, 0.25, 0.4531], ["S", "4c", 0.2631, 0.25, 0.672], ["S", "4c", 0.3585, 0.25, 0.4388], ["S", "4c", 0.4908, 0.25, 0.727]]}}, "notes_on_the_results": {"notes": ["It stopped with an error."]}, "run_times": {"this_calculation": ["ABINIT, r²SCAN single point, 3 runs (24 atoms): from 12 min (48 k-points) to 15 min (96 k-points) on 16 vCPUs (AMD EPYC), summing to 40 min.", "The learned potential PET-OMat, finite-difference Hessian to precondition DFT's relaxation (24 atoms): 9 s on 4 vCPUs (AMD EPYC).", "ABINIT, r²SCAN relaxation (24 atoms, 24 k-points, 3 steps): 29 min on 16 vCPUs (AMD EPYC).", "ABINIT, r²SCAN single point with band energies, unfinished (24 atoms, 48 k-points): 8.7 min on 16 vCPUs (Intel Xeon).", "Together these used 21 vCPU-hours."]}}